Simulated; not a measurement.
{"material": "amorphous Si₅₅Ca₂₇Al₁₈ oxynitride with 14% N", "family": "silicate glasses and oxynitrides", "design": {"base": "Si", "second": "Al", "second_percent": 18, "third": "Ca", "third_percent": 27, "fourth": null, "fourth_percent": 0, "nitrogen": 14}, "nominal_atomic_percent": {"Al": 7.11, "Ca": 10.66, "N": 8.47, "O": 52.04, "Si": 21.72}, "method": "One cell of this glass, which learned potentials quenched from the melt and DFT then relaxed. One cell's values scatter about the glass's. Springs kept the hot anions from pairing. So fast a quench leaves more disorder than a real glass has, and the composition may really crystallise or unmix. VASP then calculated the cells in r²SCAN+rVV10 at one k-point, without spin. A cell counts as relaxed if no force is over 0.15 eV/Å. A learned potential proposes how the ions follow a strain or a field, and directions in which it slides are pinned. That can leave one cell's modulus a fifth too high. The moduli are Voigt's averages, an upper bound. Neighbours are counted within 1.32 times the cation's usual distance to its three nearest anions, and their means are over the cations. The mean bond length averages each kind of bond's median. The formation energy is from the elements' crystals and molecules, whose runs had their own cutoff and k-meshes, with no correction. The electrons' responses are plain r²SCAN's. The spectrum is of independent electrons on a finer mesh, with the empty bands raised by HSE06's shift. Tauc's line is fitted where α is 30,000 to 200,000 per cm, and no gap is given where it ends well below the cells' lowest transitions. The index is at 633 nm, from ε∞ in a finite field, with that spectrum's dispersion.", "check_against_measurements": {"summary": "Against measurements on dense films and bulk glasses of oxides and oxynitrides, this method's mean error, and its root-mean-square error in a change, were: density 1% low and 5% (45 cases); Young's modulus 18% low and 21% (29 cases); index 1% high and 3% (34 cases); dielectric constant κ 3% low and 37% (76 cases); Tauc gap 13% low and 23% (31 cases, and 1 with no value). Over amorphous materials of all sorts, they were 1% high and 2% for 50 bond lengths, and 1% high and 13% for 53 coordination numbers. No formation energy or thermal conductivity was compared.", "properties": {"density": {"bar": "met", "least_change_taken_as_resolved": "12%"}, "Young's modulus": {"bar": "missed, with an error in a change of 21% (23% among films), against a bar of 11% and 64% for predicting no change", "least_change_taken_as_resolved": "26%"}, "refractive index": {"bar": "missed, with an error in a change of 4.1% among films, against a bar of 3.5% and 19% for predicting no change", "least_change_taken_as_resolved": "7%"}, "dielectric constant κ": {"bar": "missed, with an error in a change of 37% (45% among films), against a bar of 15% and 90% for predicting no change", "least_change_taken_as_resolved": "57%"}, "Tauc gap": {"bar": "missed, with an error in a change of 23%, against a bar of 9% and 39% for predicting no change", "least_change_taken_as_resolved": "26%"}, "mean bond length": {"bar": "missed, with an error in a change of 2.7% among films, against a bar of 2% and 22% for predicting no change", "least_change_taken_as_resolved": "4%"}, "mean coordination number": {"bar": "missed, with an error in a change of 13% (15% among films), against a bar of 10% and 69% for predicting no change", "least_change_taken_as_resolved": "17%"}}}, "atoms_in_the_cell": {"Al": 7, "Ca": 11, "N": 9, "O": 52, "Si": 22}, "density_g_per_cm3": 2.624, "youngs_modulus_gpa": 80.271, "mean_coordination": 4.475, "mean_bond_length_angstrom": 1.935, "formation_energy_ev_per_atom": -2.813, "bulk_modulus_gpa": 60.263, "shear_modulus_gpa": 31.405, "failures": [], "structure_from_the_learned_potential": {"cubic_cell_side_angstrom": 11.199, "positions_angstrom": {"Al": [[6.804, 6.985, 4.474], [8.898, 10.66, 11.155], [7.688, 2.84, 4.321], [4.846, 5.166, 7.948], [2.486, 7.63, 0.577], [6.93, 4.607, 10.935], [5.27, 8.263, 2.479]], "Ca": [[4.643, 1.255, 11.15], [0.108, 3.783, 2.637], [5.995, 11.064, 8.373], [0.757, 9.529, 3.547], [0.892, 10.065, 10.467], [7.931, 5.024, 7.42], [2.249, 1.219, 8.188], [3.991, 10.171, 5.079], [10.55, 4.721, 10.666], [8.303, 9.279, 6.11], [10.702, 3.428, 6.383]], "N": [[1.003, 8.281, 1.431], [6.613, 8.887, 7.904], [4.114, 10.142, 9.721], [2.448, 8.001, 9.824], [3.823, 8.41, 7.255], [6.873, 7.469, 2.716], [5.233, 3.458, 7.322], [6.516, 1.861, 9.531], [8.658, 2.668, 7.884]], "O": [[5.535, 10.463, 0.579], [5.911, 8.113, 10.467], [4.09, 8.439, 1.003], [6.884, 2.004, 5.731], [2.22, 0.104, 4.272], [2.204, 8.681, 5.081], [8.449, 6.716, 5.227], [1.317, 1.945, 6.149], [10.519, 7.017, 10.767], [3.364, 5.61, 8.599], [5.646, 9.969, 3.034], [5.896, 6.389, 7.359], [7.873, 0.0, 7.099], [10.216, 5.363, 7.463], [4.676, 0.778, 6.651], [3.903, 2.4, 9.439], [9.795, 10.392, 4.442], [8.623, 1.633, 3.469], [10.72, 4.952, 4.571], [10.543, 7.83, 8.283], [0.907, 5.726, 9.124], [8.274, 7.516, 9.513], [2.023, 2.749, 3.708], [7.556, 10.113, 10.026], [5.805, 4.559, 9.473], [10.875, 2.83, 0.592], [9.47, 7.588, 1.829], [11.181, 1.425, 3.841], [10.538, 0.088, 0.685], [4.188, 2.627, 2.222], [3.506, 4.829, 3.491], [1.255, 6.971, 6.848], [6.047, 8.284, 5.485], [6.02, 3.456, 0.663], [1.914, 10.199, 8.266], [6.515, 3.475, 3.278], [9.53, 1.501, 5.77], [4.397, 2.639, 4.837], [7.996, 10.489, 1.487], [3.395, 6.281, 5.678], [8.44, 4.123, 5.265], [8.657, 5.406, 2.966], [4.103, 7.412, 3.427], [0.0, 5.595, 1.473], [9.109, 1.291, 10.341], [5.714, 5.658, 4.686], [9.961, 9.49, 10.231], [0.668, 1.188, 9.894], [6.216, 1.185, 1.951], [7.671, 5.9, 0.593], [8.363, 3.856, 10.189], [2.566, 5.933, 0.046]], "Si": [[1.455, 1.457, 4.619], [5.211, 2.225, 6.172], [0.125, 6.45, 7.857], [8.244, 1.498, 6.78], [5.54, 7.965, 7.05], [10.943, 7.163, 1.208], [3.562, 3.236, 3.596], [10.731, 1.445, 11.014], [8.141, 2.374, 9.472], [2.6, 7.613, 6.196], [9.805, 7.997, 9.717], [4.215, 6.054, 4.29], [9.732, 0.779, 4.279], [2.397, 6.284, 9.668], [3.082, 9.179, 8.718], [5.838, 2.755, 2.069], [6.492, 10.782, 1.881], [9.189, 5.401, 4.502], [8.113, 6.636, 1.961], [5.356, 2.953, 8.98], [7.103, 8.66, 9.472], [4.841, 9.249, 10.931]]}}, "structure_relaxed_by_dft": {"cubic_cell_side_angstrom": 11.175, "positions_angstrom": {"Al": [[6.784, 6.976, 4.468], [8.891, 10.645, 11.14], [7.671, 2.848, 4.303], [4.843, 5.155, 7.924], [2.49, 7.603, 0.599], [6.926, 4.612, 10.897], [5.253, 8.257, 2.47]], "Ca": [[4.588, 1.25, 11.135], [0.114, 3.785, 2.644], [5.977, 11.041, 8.354], [0.741, 9.498, 3.545], [0.908, 10.043, 10.47], [7.912, 4.994, 7.43], [2.241, 1.174, 8.157], [3.988, 10.142, 5.061], [10.511, 4.72, 10.665], [8.301, 9.252, 6.084], [10.684, 3.411, 6.368]], "N": [[1.011, 8.267, 1.437], [6.597, 8.87, 7.889], [4.087, 10.134, 9.698], [2.437, 7.984, 9.821], [3.811, 8.385, 7.247], [6.85, 7.454, 2.707], [5.225, 3.45, 7.305], [6.507, 1.851, 9.516], [8.647, 2.648, 7.866]], "O": [[5.521, 10.453, 0.576], [5.895, 8.101, 10.448], [4.079, 8.435, 1.004], [6.868, 2.007, 5.711], [2.227, 0.093, 4.232], [2.193, 8.662, 5.071], [8.43, 6.714, 5.23], [1.309, 1.918, 6.126], [10.505, 7.014, 10.754], [3.373, 5.631, 8.581], [5.625, 9.962, 3.03], [5.897, 6.372, 7.329], [7.842, 11.167, 7.061], [10.189, 5.334, 7.464], [4.665, 0.77, 6.634], [3.897, 2.367, 9.406], [9.753, 10.363, 4.424], [8.596, 1.641, 3.435], [10.71, 4.957, 4.58], [10.523, 7.807, 8.267], [0.909, 5.703, 9.12], [8.262, 7.5, 9.499], [2.014, 2.732, 3.684], [7.55, 10.096, 10.008], [5.803, 4.551, 9.441], [10.85, 2.833, 0.608], [9.452, 7.593, 1.838], [11.156, 1.409, 3.816], [10.531, 0.084, 0.71], [4.179, 2.619, 2.201], [3.483, 4.82, 3.472], [1.251, 6.947, 6.84], [6.023, 8.279, 5.468], [6.013, 3.466, 0.644], [1.881, 10.151, 8.237], [6.491, 3.484, 3.268], [9.503, 1.504, 5.734], [4.379, 2.629, 4.819], [7.987, 10.466, 1.489], [3.378, 6.257, 5.665], [8.426, 4.119, 5.266], [8.635, 5.405, 2.972], [4.087, 7.4, 3.413], [11.167, 5.59, 1.484], [9.105, 1.284, 10.329], [5.697, 5.644, 4.673], [9.953, 9.486, 10.208], [0.691, 1.178, 9.899], [6.21, 1.195, 1.934], [7.692, 5.892, 0.579], [8.355, 3.851, 10.156], [2.579, 5.909, 0.062]], "Si": [[1.453, 1.44, 4.593], [5.198, 2.221, 6.153], [0.127, 6.423, 7.851], [8.223, 1.49, 6.754], [5.526, 7.949, 7.036], [10.926, 7.162, 1.221], [3.55, 3.227, 3.575], [10.719, 1.442, 11.012], [8.131, 2.358, 9.452], [2.591, 7.595, 6.188], [9.792, 7.989, 9.702], [4.196, 6.041, 4.275], [9.7, 0.776, 4.246], [2.4, 6.27, 9.663], [3.063, 9.152, 8.702], [5.831, 2.763, 2.047], [6.481, 10.769, 1.877], [9.173, 5.4, 4.507], [8.097, 6.635, 1.958], [5.349, 2.936, 8.958], [7.089, 8.645, 9.454], [4.822, 9.241, 10.905]]}}, "run_times": ["melt and quench on the learned potential PET-MAD-S 1.6 (with VASP's single points, to correct its pressure), 6 runs (99 to 101 atoms): 5,405 to 6,268 s each on 4 vCPUs (AMD EPYC).", "r²SCAN+rVV10 relaxation in VASP, 6 runs (99 to 101 atoms): 251 to 1,041 s each on 16 vCPUs (AMD EPYC, Intel Xeon).", "r²SCAN response to a field in VASP, 4 runs (99 to 101 atoms): 789 to 1,593 s each on 16 vCPUs (AMD EPYC, Intel Xeon).", "r²SCAN+rVV10 force constants in VASP, 4 runs (99 to 101 atoms): 581 to 1,123 s each on 16 vCPUs (AMD EPYC).", "r²SCAN+rVV10 elastic constants in VASP, 6 runs (99 to 101 atoms): 703 to 1,160 s each on 16 vCPUs (AMD EPYC, Intel Xeon).", "HSE06 levels in VASP, 4 runs (99 to 101 atoms): 155 to 287 s each on 16 vCPUs (AMD EPYC, Intel Xeon).", "r²SCAN optical spectrum in VASP, 4 runs (99 to 101 atoms): 479 to 946 s each on 16 vCPUs (AMD EPYC, Intel Xeon)."]}